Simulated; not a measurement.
{"series": "Monolayers with Fe on the site of a cation beside O on the site of an anion", "what_changes": "the host", "about": "These values are gathered from the members' own records, and the series may have further members that aren't given here. A pair of members is compared in the methods that have both. The methods disagree on it if two put it in opposite orders, each by more than any stated margin, and it's otherwise too close to tell if one is within that margin. Signs are counted likewise. A percentage is null where the mean size is within the margin. Agreement between methods doesn't show that they're right.", "quantities": [{"quantity": "the neutral defect's formation energy, with every element from its own phase, in eV", "methods_and_checks": ["Plane-wave DFT, of single defects or pairs in free-standing monolayers, in cells of 72 to 252 sites at Γ, with no spin–orbit coupling. Each charge's lowest shape and spin was searched for, and charged cells are corrected to a lone defect. HSE06, r²SCAN+rVV10 and rev-vdW-DF2 are relaxed on their own lattices. The screened hybrid, whose exact exchange follows the sheet's screening, is a single point on HSE06's structure. X_Y is X on a site of Y, v a vacancy, ad an adatom and i an interstitial. The levels missed their lab check, by about 15% of the gap against 12 that were measured on substrates, and ordered those no better than chance. HSE06's type of doping was right in 24 of 26 cases. No formation energy was checked against a measurement."], "members": [{"member": "Fe_Mo–O_S in MoS₂", "note": "Its reservoir is a metal that HSE06 suits poorly.", "HSE06": 2.56, "r²SCAN+rVV10": 2.15, "rev-vdW-DF2": 1.87}, {"member": "Fe_W–O_Se in WSe₂", "note": "Its reservoir is a metal that HSE06 suits poorly.", "HSE06": 1.14, "r²SCAN+rVV10": 0.75, "rev-vdW-DF2": 0.51}, {"member": "Fe_Mo–O_Se in MoSe₂", "note": "Its reservoir is a metal that HSE06 suits poorly.", "HSE06": 1.78, "r²SCAN+rVV10": 1.37, "rev-vdW-DF2": 1.08}, {"member": "Fe_Mo–O_Te in MoTe₂", "note": "Its reservoir is a metal that HSE06 suits poorly.", "HSE06": 0.45, "r²SCAN+rVV10": 0.12, "rev-vdW-DF2": -0.22}, {"member": "Fe_Hf–O_S in HfS₂", "note": "Its reservoir is a metal that HSE06 suits poorly.", "HSE06": 2.8, "r²SCAN+rVV10": 2.71, "rev-vdW-DF2": 2.43}], "agreement": {"margin": 0.1, "all methods": {"on_each_member's_sign": {"agree": 4, "disagree": 1}, "on_each_pair's_order": {"agree": 10, "disagree": 0}}, "r²SCAN+rVV10 against HSE06": {"on_each_member's_sign": {"agree": 5, "disagree": 0}, "on_each_pair's_order": {"agree": 10, "disagree": 0}, "mean_difference": -0.326, "mean_absolute_difference_as_percent_of_the_mean_size": 18.7, "mean_absolute_difference_in_changes_between_members_as_percent_of_their_mean_size": 11.8}, "rev-vdW-DF2 against HSE06": {"on_each_member's_sign": {"agree": 4, "disagree": 1}, "on_each_pair's_order": {"agree": 10, "disagree": 0}, "mean_difference": -0.612, "mean_absolute_difference_as_percent_of_the_mean_size": 35.1, "mean_absolute_difference_in_changes_between_members_as_percent_of_their_mean_size": 11.8}}}, {"quantity": "the (+1/0) level, in eV above the middle of each method's own gap", "methods_and_checks": ["Plane-wave DFT, of single defects or pairs in free-standing monolayers, in cells of 72 to 252 sites at Γ, with no spin–orbit coupling. Each charge's lowest shape and spin was searched for, and charged cells are corrected to a lone defect. HSE06, r²SCAN+rVV10 and rev-vdW-DF2 are relaxed on their own lattices. The screened hybrid, whose exact exchange follows the sheet's screening, is a single point on HSE06's structure. X_Y is X on a site of Y, v a vacancy, ad an adatom and i an interstitial. The levels missed their lab check, by about 15% of the gap against 12 that were measured on substrates, and ordered those no better than chance. HSE06's type of doping was right in 24 of 26 cases. No formation energy was checked against a measurement."], "members": [{"member": "Fe_Mo–O_S in MoS₂", "note": "HSE06's gap is 2.22 eV.", "HSE06": -0.9, "screened hybrid": -0.65, "r²SCAN+rVV10": -0.57, "rev-vdW-DF2": -0.36}, {"member": "Fe_W–O_Se in WSe₂", "note": "HSE06's gap is 2.08 eV.", "HSE06": -1.02, "screened hybrid": -0.86, "r²SCAN+rVV10": -0.71, "rev-vdW-DF2": -0.56}, {"member": "Fe_Mo–O_Se in MoSe₂", "note": "HSE06's gap is 1.98 eV.", "HSE06": -0.79, "screened hybrid": -0.63, "r²SCAN+rVV10": -0.62, "rev-vdW-DF2": -0.32}, {"member": "Fe_Mo–O_Te in MoTe₂", "note": "HSE06's gap is 1.57 eV.", "HSE06": -0.6, "screened hybrid": -0.56, "r²SCAN+rVV10": -0.57, "rev-vdW-DF2": -0.36}, {"member": "Fe_Hf–O_S in HfS₂", "note": "HSE06's gap is 2.18 eV. At the charge +1 the carrier is lower when spread over the cell in r²SCAN+rVV10, where a higher state that holds it is counted.", "HSE06": -0.67, "screened hybrid": -0.87, "r²SCAN+rVV10": -1.15, "rev-vdW-DF2": -1.23}], "agreement": {"margin": 0.1, "all methods": {"on_each_member's_sign": {"agree": 5, "disagree": 0}, "on_each_pair's_order": {"agree": 2, "disagree": 3, "too_close_to_tell": 5}}, "screened hybrid against HSE06": {"on_each_member's_sign": {"agree": 5, "disagree": 0}, "on_each_pair's_order": {"agree": 3, "disagree": 2, "too_close_to_tell": 5}, "mean_difference": 0.082, "mean_absolute_difference_as_percent_of_the_mean_size": 20.4, "mean_absolute_difference_in_changes_between_members_as_percent_of_their_mean_size": 95.3}, "r²SCAN+rVV10 against HSE06": {"on_each_member's_sign": {"agree": 5, "disagree": 0}, "on_each_pair's_order": {"agree": 2, "disagree": 3, "too_close_to_tell": 5}, "mean_difference": 0.072, "mean_absolute_difference_as_percent_of_the_mean_size": 33.2, "mean_absolute_difference_in_changes_between_members_as_percent_of_their_mean_size": 177.6}, "rev-vdW-DF2 against HSE06": {"on_each_member's_sign": {"agree": 5, "disagree": 0}, "on_each_pair's_order": {"agree": 3, "disagree": 3, "too_close_to_tell": 4}, "mean_difference": 0.23, "mean_absolute_difference_as_percent_of_the_mean_size": 57.0, "mean_absolute_difference_in_changes_between_members_as_percent_of_their_mean_size": 227.1}}}, {"quantity": "the (0/-1) level, in eV above the middle of each method's own gap", "methods_and_checks": ["Plane-wave DFT, of single defects or pairs in free-standing monolayers, in cells of 72 to 252 sites at Γ, with no spin–orbit coupling. Each charge's lowest shape and spin was searched for, and charged cells are corrected to a lone defect. HSE06, r²SCAN+rVV10 and rev-vdW-DF2 are relaxed on their own lattices. The screened hybrid, whose exact exchange follows the sheet's screening, is a single point on HSE06's structure. X_Y is X on a site of Y, v a vacancy, ad an adatom and i an interstitial. The levels missed their lab check, by about 15% of the gap against 12 that were measured on substrates, and ordered those no better than chance. HSE06's type of doping was right in 24 of 26 cases. No formation energy was checked against a measurement."], "members": [{"member": "Fe_Mo–O_S in MoS₂", "note": "HSE06's gap is 2.22 eV.", "HSE06": 0.23, "screened hybrid": 0.27, "r²SCAN+rVV10": 0.35, "rev-vdW-DF2": 0.49}, {"member": "Fe_W–O_Se in WSe₂", "note": "HSE06's gap is 2.08 eV.", "HSE06": 0.08, "screened hybrid": 0.11, "r²SCAN+rVV10": 0.15, "rev-vdW-DF2": 0.43}, {"member": "Fe_Mo–O_Se in MoSe₂", "note": "HSE06's gap is 1.98 eV.", "HSE06": 0.14, "screened hybrid": 0.18, "r²SCAN+rVV10": 0.3, "rev-vdW-DF2": 0.35}, {"member": "Fe_Mo–O_Te in MoTe₂", "note": "HSE06's gap is 1.57 eV.", "HSE06": 0.16, "screened hybrid": 0.23, "r²SCAN+rVV10": 0.22, "rev-vdW-DF2": 0.43}, {"member": "Fe_Hf–O_S in HfS₂", "note": "HSE06's gap is 2.18 eV.", "HSE06": -0.47, "screened hybrid": -0.41, "r²SCAN+rVV10": -0.17, "rev-vdW-DF2": 0.18}], "agreement": {"margin": 0.1, "all methods": {"on_each_member's_sign": {"agree": 3, "disagree": 1, "too_close_to_tell": 1}, "on_each_pair's_order": {"agree": 4, "disagree": 0, "too_close_to_tell": 6}}, "screened hybrid against HSE06": {"on_each_member's_sign": {"agree": 4, "disagree": 0, "too_close_to_tell": 1}, "on_each_pair's_order": {"agree": 5, "disagree": 0, "too_close_to_tell": 5}, "mean_difference": 0.048, "mean_absolute_difference_as_percent_of_the_mean_size": 22.2, "mean_absolute_difference_in_changes_between_members_as_percent_of_their_mean_size": 6.8}, "r²SCAN+rVV10 against HSE06": {"on_each_member's_sign": {"agree": 4, "disagree": 0, "too_close_to_tell": 1}, "on_each_pair's_order": {"agree": 5, "disagree": 0, "too_close_to_tell": 5}, "mean_difference": 0.142, "mean_absolute_difference_as_percent_of_the_mean_size": 65.7, "mean_absolute_difference_in_changes_between_members_as_percent_of_their_mean_size": 38.5}, "rev-vdW-DF2 against HSE06": {"on_each_member's_sign": {"agree": 3, "disagree": 1, "too_close_to_tell": 1}, "on_each_pair's_order": {"agree": 4, "disagree": 0, "too_close_to_tell": 6}, "mean_difference": 0.348, "mean_absolute_difference_as_percent_of_the_mean_size": 161.1, "mean_absolute_difference_in_changes_between_members_as_percent_of_their_mean_size": 65.5}}}]}